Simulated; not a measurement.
{"formula": "Na2MgCl4", "space_group": "Pbam", "property": "elastic stiffness", "method": {"name": "r²SCAN, from the stresses under strains of about 1% with the atoms relaxed, at 0 K", "program": "dft", "known_error": "In our tests of r²SCAN on semiconductors and insulators without moments, the bulk modulus was typically 6% from the measured one (167 crystals), and the shear modulus 4%, mostly too high (57)."}, "notes": ["The constants are the independent ones, in Voigt's notation, with x along a and y in the plane of a and b.", "The first three moduli are a polycrystal's, as Hill's means of Reuss's and Voigt's bounds, and they give the sound speeds and the Debye temperature. The hydrostatic bulk modulus is a single crystal's, in the limit of zero pressure. The minimum conductivity is Cahill's estimate of what vibrations alone would carry in the same solid fully disordered, at high temperature, and isn't the crystal's.", "An elastically stable crystal can still have unstable vibrations.", "The remaining notes are on the crystal's structure and ground state.", "The gap of a halide in r²SCAN is typically 25 to 35% too narrow, by our tests."], "caution": "The crystal's structure or ground state is in some doubt; see the notes after the results.", "structure": {"cell": {"a": 6.88, "b": 11.881, "c": 3.799}, "sites": [["Na", "4g", 0.0838, 0.3193, 0], ["Mg", "2b", 0, 0, 0.5], ["Cl", "4g", 0.2373, 0.0443, 0], ["Cl", "4h", 0.1218, 0.8046, 0.5]], "relaxed_in": "r²SCAN", "starting_structure": "a calculated one from the Materials Project"}, "values": {"bulk_modulus_GPa": 30.0, "shear_modulus_GPa": 14.8, "young_modulus_GPa": 38.1, "poisson_ratio": 0.29, "elastically_stable": true, "elastic_constants_GPa": {"C11": 53.5, "C12": 23.4, "C13": 15.6, "C22": 40.6, "C23": 21.1, "C33": 57.3, "C44": 18.9, "C55": 11.5, "C66": 15.5}, "density_g_per_cm3": 2.27, "hydrostatic_bulk_modulus_GPa": 29.9, "bulk_modulus_bounds_GPa": [29.9, 30.2], "shear_modulus_bounds_GPa": [14.3, 15.3], "universal_anisotropy_index": 0.35, "bulk_over_shear_modulus": 2.03, "young_moduli_along_x_y_z_GPa": [39.8, 26.5, 46.0], "linear_compressibilities_along_x_y_z_per_TPa": [9.76, 14.0, 9.64], "longitudinal_sound_speed_km_per_s": 4.68, "transverse_sound_speed_km_per_s": 2.55, "mean_sound_speed_km_per_s": 2.85, "debye_temperature_K": 302, "minimum_lattice_thermal_conductivity_W_per_m_K": 0.69}, "ground_state": {"method": "r²SCAN", "program": "dft", "energy_above_hull_meV_per_atom": 8, "magnetic_order": "none"}, "notes_on_the_results": {"notes": ["The remaining notes are on the crystal's structure and ground state.", "Learned potentials relaxed some other structures of this formula and put them higher, and DFT didn't calculate them, so one may still be lower."]}, "run_times": {"this_property": ["r²SCAN relaxation in a fixed cell for the elastic constants, 4 runs (14 atoms, 60 k-points): from 5 s (3 steps) to 8 s (4 steps) on 16 vCPUs (AMD EPYC), summing to 25 s.", "r²SCAN relaxation in a fixed cell for the elastic constants, 3 runs (14 atoms, 60 k-points): from 6 s (1 step) to 25 s (3 steps) on 4 vCPUs, summing to 54 s.", "Together these used 10 vCPU-minutes."]}}